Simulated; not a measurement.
{"formula": "Zn2Mo3O8", "space_group": "P6_3mc", "property": "relaxed structure and ground state", "method": {"name": "SCAN", "program": "VASP 6.6.1", "in_general": "The crystal is relaxed with density functional theory in VASP, a plane-wave PAW code, using SCAN, a meta-GGA functional, with spin. DFT starts from a learned potential's guess (PET-MAD or PET-OMat) where that lies near the starting structure, and from the starting structure too where the guess goes far. A few collinear magnetic orders are tried wherever a moment survives, and the relaxation keeps the starting symmetry unless such an order lowers it. All this is at 0 K, for perfectly ordered crystals, without zero-point energy, spin–orbit coupling, a Hubbard U or long-range dispersion forces. VASP gives the energies, forces and stresses, and our own optimiser moves the atoms and the cell, with the stress corrected for the finite cutoff."}, "values": {"volume_Å3_per_atom": 10.92, "density_g_per_cm3": 6.4, "formation_energy_eV_per_atom": -1.995, "band_gap_eV": 1.97, "least_direct_gap_eV": 1.97, "magnetic_order": "none"}, "structure": {"cell": {"a": 5.755, "c": 9.897}, "sites": [["Zn", "2b", "1/3", "2/3", 0], ["Zn", "2b", "1/3", "2/3", 0.4327], ["Mo", "6c", 0.1452, 0.8548, 0.6987], ["O", "2a", 0, 0, 0.0563], ["O", "2b", "1/3", "2/3", 0.8043], ["O", "6c", 0.1666, 0.8334, 0.3159], ["O", "6c", 0.4883, 0.5117, 0.5836]], "relaxed_in": "SCAN", "starting_structure": "a measured one from the Crystallography Open Database", "before_relaxation": {"space_group": "P6_3mc", "cell": {"a": 5.784, "c": 9.9}, "sites": [["Zn", "2b", "1/3", "2/3", 0], ["Zn", "2b", "1/3", "2/3", 0.4353], ["Mo", "6c", 0.146, 0.854, 0.6986], ["O", "2a", 0, 0, 0.0567], ["O", "2b", "1/3", "2/3", 0.8034], ["O", "6c", 0.1672, 0.8328, 0.3152], ["O", "6c", 0.4884, 0.5116, 0.5823]]}}, "measured": ["Measured at an unlisted temperature: a = 5.784 Å and c = 9.900 Å (Abe et al., Journal of Solid State Chemistry, 2009; COD 1563740). The relaxed volume is 1.0% smaller. In the measured cell, the relaxed fractional coordinates put every atom within 0.03 Å of its measured place."], "notes_on_the_results": {"notes": ["Relaxed Zn₂Mo₃O₈: space group P6_3mc, 26 atoms in the primitive cell, 10.92 Å³ per atom, 6.40 g/cm³", "Neighbours: Zn1 has 4 O (1 at 1.94 and 3 at 1.96 Å) [ZnO₄ tetrahedron, angles 103 to 115°]. Zn2 has 6 O (3 at 2.02 and 3 at 2.15 Å) [ZnO₆ octahedron, angles 77 to 96°]. Mo has 6 O at 1.95 to 2.15 Å and 2 Mo at 2.51 Å [MoO₆ octahedron, uneven bonds, angles 79 to 101°]. O1 has 3 Mo at 2.02 Å. O2 has 1 Zn at 1.94 Å and 3 Mo at 2.15 Å. O3 has 2 Mo at 1.95 Å and 1 Zn at 2.02 Å. O4 has 2 Zn at 1.96 and 2.15 Å and 2 Mo at 2.08 Å. The shortest Zn–Mo distance is 3.23 Å and Zn–Zn 3.39 Å.", "Formation energy: −1.995 eV per atom, from hcp Zn (space group P6_3/mmc), bcc Mo (space group Im-3m) and O₂ molecules.", "Magnetism: no moments survive from a start with parallel spins.", "Band gap (SCAN): 1.97 eV, direct, at M. The valence bands are as high at a point near k = (0.38, 0.14, 0), to within 0.01 eV. Here k is in the reciprocal axes of the conventional cell."]}, "run_times": {"this_calculation": ["The learned potential PET-MAD, first guess at the structure, which DFT may not use (26 atoms): 13 s on 4 vCPUs (AMD EPYC).", "VASP, SCAN single point (26 atoms, 32 k-points, spin-polarised, light settings): 16 min on 4 vCPUs (AMD EPYC).", "VASP, SCAN single point (26 atoms, 81 k-points): 6.2 min on 16 vCPUs (AMD EPYC).", "The learned potential PET-OMat, finite-difference Hessian to precondition DFT's relaxation (26 atoms): 11 s on 4 vCPUs (AMD EPYC).", "VASP, SCAN relaxation (26 atoms, 32 k-points, 4 steps): 32 min on 16 vCPUs (AMD EPYC).", "VASP, SCAN single point with band energies (26 atoms, 48 k-points, bands at 74 k-points): 18 min on 16 vCPUs (AMD EPYC).", "Together these used 16 vCPU-hours."]}}